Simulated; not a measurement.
{"formula": "BaZnCr2O8", "space_group": "R-3", "property": "electronic permittivity and Born charges", "method": {"name": "HSE06 perturbation theory, with the ions held, on the structure from r²SCAN", "program": "dft", "known_error": "In our tests of HSE06 on 19 crystals without moments, the electronic permittivity was typically 2% from the measured one, and at worst 35% too low."}, "notes": ["The indices and the reflectance, at normal incidence, hold well below the gap and above the vibrations, and the polarisability is by Clausius and Mossotti's relation. A single permittivity is a mean over directions, and the single index and the reflectance follow from the mean electronic permittivity. The principal indices are listed lowest first, and the birefringence is their spread.", "Tensors have x along a and y in the plane of a and b, and a Born tensor is that of the atom at its site's listed position, with a row for each direction of the field. An element's sites are numbered in the structure's order.", "The structure's stability wasn't tested in HSE06.", "The remaining notes are on the crystal's structure and ground state.", "In a chromate or an alkali metal's vanadate, the gap in r²SCAN can be too wide, as four were by 15 to 23% in our tests."], "values": {"electronic_permittivity": 3.71, "refractive_index": 1.93, "principal_refractive_indices": [1.881, 1.947, 1.947], "birefringence": 0.066, "reflectance_below_the_gap": 0.1, "electronic_polarisability_Å3_per_formula_unit": 18.1, "electronic_permittivity_tensor": [[3.79, 0, 0], [0, 3.79, 0], [0, 0, 3.54]], "born_charges_e": [{"site": "Ba", "mean": 2.71, "tensor": [[2.88, 0.2, 0], [-0.2, 2.88, 0], [0, 0, 2.37]]}, {"site": "Zn", "mean": 2.96, "tensor": [[2.97, -0.93, 0], [0.93, 2.97, 0], [0, 0, 2.94]]}, {"site": "Cr", "mean": 3.43, "tensor": [[3.54, 0.32, 0], [-0.32, 3.54, 0], [0, 0, 3.23]]}, {"site": "O1", "mean": -1.49, "tensor": [[-0.89, 0, 0], [0, -0.89, 0], [0, 0, -2.67]]}, {"site": "O2", "mean": -1.6, "tensor": [[-1.58, -1.01, -0.62], [-1.04, -2.13, -0.44], [-0.56, -0.42, -1.07]]}]}, "structure": {"cell": {"a": 5.033, "c": 21.864}, "sites": [["Ba", "3a", 0, 0, 0], ["Zn", "3b", 0, 0, 0.5], ["Cr", "6c", 0, 0, 0.2437], ["O", "6c", 0, 0, 0.3188], ["O", "18f", 0.0143, 0.3613, 0.8889]], "relaxed_in": "r²SCAN", "starting_structure": "a calculated one from the Alexandria database"}, "ground_state": {"method": "r²SCAN", "program": "dft", "energy_above_hull_meV_per_atom": 29, "magnetic_order": "none"}, "run_times": {"this_property": ["HSE06 single point (12 atoms, 32 k-points): 16 s on 16 vCPUs (Intel Xeon).", "HSE06 DFPT permittivity and Born charges with their ground state (12 atoms, 32 k-points, further k-points of its own for the field's response): 61 s on 16 vCPUs (Intel Xeon).", "Together these used 21 vCPU-minutes."]}}